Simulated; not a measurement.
{"formula": "Fr2CuCr4O14·2H2O", "space_group": "P-1", "property": "refractive index and optical absorption", "method": {"name": "r²SCAN+U by independent particles, moved to HSE06's gap, without excitons, local fields, phonons or spin–orbit coupling", "program": "dft", "known_error": "We have no test on magnets, and in our tests on 54 other crystals with direct gaps over 1.2 eV, it missed the refractive index measured below the gap by 3% on average."}, "notes": ["The onsets share the error of HSE06's gap. In our tests on nine magnetic oxides of copper, HSE06's gap was always wider than the measured one, by 1.4 eV on average.", "Coordinates of k are in the reciprocal axes of the conventional cell.", "The remaining notes are on the crystal's structure and ground state.", "Nearly all the compounds of Fr from which the hull is built are copies of like elements' compounds, so a missing competing phase is likelier than usual.", "r²SCAN+U can choose the wrong magnetic order, or give one to a crystal that really has none."], "caution": "Some of these results are doubtful; see the notes after them.", "values": {"refractive_index_at_long_wavelengths": 1.86, "electronic_permittivity": 3.47, "refractive_index_at_589_nm": 1.91, "refractive_index_at_589_nm_by_polarisation": {"at 34° from a": 1.85, "at 35° from b": 1.92, "at 36° from c": 1.95}, "birefringence_at_long_wavelengths": 0.096, "birefringence_at_589_nm": 0.102, "abbe_number": 26, "onset_of_direct_absorption_at_1_per_μm_eV": 4.45, "onset_above_band_gap_eV": 0.64, "onset_of_direct_absorption_at_10_per_μm_eV": 5.02, "direct_absorption_at_589_nm_per_μm": 0, "efficiency_of_an_ideal_solar_cell_0.5_μm_thick_by_direct_absorption_percent": 0.0}, "structure": {"cell": {"a": 7.616, "b": 7.788, "c": 7.904, "alpha": 93.44, "beta": 117.81, "gamma": 97.68}, "sites": [["Fr", "2i", 0.2744, 0.6726, 0.7524], ["Cu", "1a", 0, 0, 0], ["Cr", "2i", 0.2523, 0.1594, 0.4733], ["Cr", "2i", 0.2943, 0.643, 0.2482], ["O", "2i", 0.094, 0.146, 0.2405], ["O", "2i", 0.1174, 0.5738, 0.2953], ["O", "2i", 0.1542, 0.2373, 0.5963], ["O", "2i", 0.1824, 0.1614, 0.9455], ["O", "2i", 0.2483, 0.8096, 0.1344], ["O", "2i", 0.3009, 0.9735, 0.529], ["O", "2i", 0.3217, 0.4909, 0.1172], ["O", "2i", 0.4776, 0.2994, 0.529], ["H", "2i", 0.2146, 0.2818, 0.0129], ["H", "2i", 0.142, 0.1746, 0.8102]], "relaxed_in": "r²SCAN+U (U = 1 eV on Cr)", "starting_structure": "a guess, made by putting other elements into another crystal's structure, with its cell estimated from like compounds, by learned potentials and a fit to DFT's volumes"}, "ground_state": {"method": "r²SCAN+U", "program": "dft", "energy_above_hull_meV_per_atom": 0, "magnetic_order": "ferromagnetic", "kind_of_order_is_decided_in_this_method": false}, "notes_on_the_results": {"notes": ["Every transition is moved up by 2.21 eV, which makes the least direct gap 3.81 eV, as in HSE06. That is also its band gap.", "The transition across r²SCAN+U's least direct gap, at the zone-boundary point k = (0, 0.5, −0.5), is forbidden or nearly so: its Kane energy 2|p|²/m is under 0.01 eV. The first transition at that point whose mean Kane energy is 1 eV or more lies 1.86 eV higher.", "Direct absorption that is under 1 per μm, but can still matter in a thick piece, begins at the least direct gap of 3.81 eV.", "Some polarisation reaches 1 per μm at 4.44 eV, and at 4.72 eV all of them do, a spread of 0.28 eV. The first polarisation lies at 37° from b and the last at 36° from a, 85° apart.", "Up to 11 eV, the mean ε₂, smoothed by 0.1 eV, has peaks of 5.1 at 5.7 eV, 3.5 at 6.8 eV, 3.9 at 8.0 eV and 3.4 at 9.6 eV.", "The shift exceeds the gap that it corrects, so the strength of the absorption near the edge is uncertain. Where that absorption is strong, the index is uncertain too, even at long wavelengths. In a magnet one shift for all transitions is crude, and those within an ion's own shell, which colour many such crystals, are missing.", "The remaining notes are on the crystal's structure and ground state.", "The crystal's relaxation moved far from the starting structure.", "The magnetic order is undecided, since the lowest states are too close to rank with confidence. The spins lie 7.6 Å or more apart and hardly couple, so they would be paramagnetic at all but the lowest temperatures.", "The crystal has moments on Cu, which has no U, and in our tests on such compounds the gap in r²SCAN+U was typically a third of HSE06's."]}, "run_times": {"this_property": ["HSE06 single point with band energies (27 atoms, 12 k-points, bands at 6 k-points, spin-polarised): 45 s on 32 vCPUs (Intel Xeon).", "r²SCAN+U single point with independent-particle optics, 2 runs (27 atoms, 120 k-points, spin-polarised): 2.3 min (1 k-point for the optics, 60 empty bands) and 35 min (105 empty bands, k·p interpolation between the k-points) on 16 vCPUs (Intel Xeon).", "Together these used 10 vCPU-hours."]}}